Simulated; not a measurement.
{"formula": "Sr3YSn6", "space_group": "R-3c", "property": "electric field gradients and quadrupole couplings", "method": {"name": "r²SCAN", "program": "dft", "known_error": "In our tests on 74 crystals, 83 quadrupole couplings of various elements lay typically 10% from the measured ones, and within 25% four times in five, though small ones can be far off."}, "notes": ["The gradients are for atoms at rest. Vzz is the tensor's principal value of largest size. A coupling is the size of eQVzz/h, for the isotope's tabulated quadrupole moment Q (Stone, IAEA, INDC(NDS)-0833, 2021).", "Spin–orbit coupling is left out, which can move the gradients at and beside Sn. In our tests it moved some heavy elements' by next to nothing, and Bi's in Bi₂Se₃ by over half."], "caution": "Some of these results are doubtful; see the notes after them.", "values": {"sites": {"Sr": {"Vzz_1e21_V_per_m2": -1.14, "asymmetry": 0.93, "Vzz_axis": "at 31° to its shortest bond (to Sn)", "isotope": "87Sr", "quadrupole_coupling_size_MHz": 8.43, "highest_NQR_line_MHz": 1.3}, "Y": {"Vzz_1e21_V_per_m2": 0.17, "asymmetry": 0.0}, "Sn": {"Vzz_1e21_V_per_m2": 10.2, "asymmetry": 0.5}}}, "structure": {"cell": {"a": 13.051, "c": 12.844}, "sites": [["Sr", "18e", 0.4335, 0, 0.25], ["Y", "6b", 0, 0, 0], ["Sn", "36f", 0.0655, 0.2138, 0.3449]], "relaxed_in": "r²SCAN", "starting_structure": "a calculated one from the Alexandria database"}, "ground_state": {"method": "r²SCAN", "program": "dft", "energy_above_hull_meV_per_atom": 69, "magnetic_order": "none"}, "notes_on_the_results": {"notes": ["At Y and Sn, a coarser mesh of k-points may change the gradient by up to a quarter, or by 0.04 × 10²¹ V/m² where it is small.", "Where the asymmetry is near 1, Vzz's sign and axis say little."]}, "run_times": {"this_property": ["r²SCAN single point with electric field gradients, 2 runs (20 atoms): 18 s (175 k-points) and 30 s (320 k-points) on 16 vCPUs (Intel Xeon)."]}}